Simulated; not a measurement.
{"formula": "InF", "space_group": "P4/nmm", "property": "plasma frequency and Fermi velocity", "method": {"name": "r²SCAN+rVV10", "program": "The DFT code and BoltzTraP2 26.3.1", "known_error": "In our tests on 28 metals, its plasma frequencies missed the measured ones by 13% in the median and were mostly too high, most of all in the magnets Fe and FeSn, at 1.7 and 2.6 times the measured."}, "notes": ["BoltzTraP2 interpolated the bands from 245 irreducible k-points. The sums over the Fermi surface are at 300 K, without spin–orbit coupling. The plasma frequency is Drude's, unscreened. All electrons are taken to have one mean free path λ, which isn't calculated. Correlations that make electrons heavier are left out."], "values": {"plasma_frequency_eV": 2.31, "rms_fermi_velocity_1e5_m_per_s": 7.07, "resistivity_times_mean_free_path_1e-16_ohm_m2": 67.3, "lowest_plasma_frequency_eV": 1.91, "highest_plasma_frequency_eV": 2.48, "resistivity_times_mean_free_path_along_best_axis_1e-16_ohm_m2": 61.7, "resistivity_times_mean_free_path_along_worst_axis_1e-16_ohm_m2": 82.4}, "structure": {"origin_choice": 2, "cell": {"a": 3.889, "c": 4.873}, "sites": [["In", "2c", 0.25, 0.25, 0.2938], ["F", "2a", 0.75, 0.25, 0]], "relaxed_in": "r²SCAN+rVV10", "starting_structure": "a calculated one from the Alexandria database"}, "ground_state": {"method": "r²SCAN+rVV10", "program": "dft", "energy_above_hull_meV_per_atom": 23, "magnetic_order": "none"}, "notes_on_the_results": {"notes": ["The plasma frequency is 2.48 eV in the ab plane and 1.91 along c, with a root mean square of 2.31. On their own k-mesh, these sums have 0.075 states per eV and atom at the Fermi level.", "The resistivity times λ is 61.7 × 10⁻¹⁶ Ω m² in the ab plane and 82.4 along c, with a harmonic mean of 67.3."]}, "run_times": {"this_property": ["r²SCAN+rVV10 single point with band energies, 3 runs (4 atoms, 588 k-points): from 7 s (bands at 105 k-points) to 10 s (bands at 320 k-points) on 4 vCPUs (AMD EPYC), summing to 26 s.", "BoltzTraP2, band interpolation and Boltzmann transport, 2 runs (4 atoms, 3 bands): 9 s (105 irreducible k-points) and 9 s (245 irreducible k-points) on 4 vCPUs (AMD EPYC).", "Together these used 2.9 vCPU-minutes."]}}